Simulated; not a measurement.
{"material": "P2₁2₁2 Pd₇Se₄(110) on I4/mmm TiH₂(101)", "family": "joints between two conductors", "design": {"substrate": "TiH2", "film": "Pd7Se4", "fit": 1}, "method": "One abrupt interface between two stoichiometric slabs in vacuum, at 0 K, with the film strained to the substrate. Indices are on the axes of each space group's standard setting. Each crystal was relaxed beforehand in r²SCAN+rVV10 in VASP. The learned potential PET-MAD ranked its faces and endings, and with D3 chose the arrangement, and but for magnetic metals and some other magnets set the film's thinning and inner displacements and each slab's far face, which DFT holds as they are. r²SCAN+rVV10 in our DFT code (PAW, 480 eV, dipole correction) relaxed up to 6 Å on each side of the interface, and the same atoms of each slab alone, for up to three pairs of endings. The values are those of the pair with the highest work of separation less the cost of its two cuts, which is the potential's less what the bare slabs gain in DFT. That pair's bare film is then compared, by its shape, with a table, made once beforehand, of the substrates that this library's calculations relaxed for the same cut of its face. Here the most like of them lies clearly above the lowest in a cell that tiles this one, of those with no more paired anions. So the film is also started from that lowest slab, strained to fit, and relaxed and run in the same way as the search's. It ends 0.20 J/m² lower, so the work of separation, the film's bare levels and the contact potential are that film's.", "check_against_measurements": {"summary": "The works were compared with published values for 30 pairs. The 6 pairs of solid elements, whose values rest on estimated surface energies, were 0.27 J/m² off (root mean square), but the 24 of a metal on a carbide, nitride or boride, mostly measured as liquid drops and then raised by 28% (the median by which the solid metals' calculated surface energies exceed their liquids' measured surface tensions), were 1.3 J/m² too high on average, and their differences hardly beat predicting none (1.15 against 1.26 J/m²). The work functions of 41 faces, nearly all of elements, were 0.31 eV off, and 0.11 eV too low on average. Works between other compounds, and the distance, are unchecked. About a fifth of the library was added after this comparison: most of its magnets, ordered alloys and semimetals, every crystal of over 24 atoms, and those with Pr, Nd or a noble gas.", "properties": {"work of separation": {"bar": "missed, with an error in a change of 1.18 J/m², against a bar of 0.45 and 1.44 for predicting no change", "least_change_taken_as_resolved": "1.45 J/m²"}, "contact potential": {"bar": "missed, with an error in a change of 0.41 eV, against a bar of 0.30 and 0.82 for predicting no change", "least_change_taken_as_resolved": "0.45 eV"}}}, "warnings": ["Nothing tests how far the two crystals would react in time, or whether this interface could be grown. Other faces, endings or oxygen contents can give very different values."], "caution": "Some of these results are doubtful; see the notes after them.", "substrate": {"formula": "TiH2", "space_group": "I4/mmm", "lattice_lengths_A": [3.194, 3.194, 4.168], "face": "(101)", "cells_in_the_ending": 1, "outer_planes_before_relaxing": "H, Ti at 0.6 Å, H at 1.3 Å, H at 2.5 Å", "on_the_relaxed_bare_face": "each element's outermost atom lies at a depth of 0.0 Å for H and 0.8 Å for Ti", "bare_work_function_eV": 4.14}, "film": {"formula": "Pd7Se4", "space_group": "P2_12_12", "lattice_lengths_A": [6.988, 10.298, 5.315], "face": "(110)", "cells_in_the_ending": 1, "outer_planes_before_relaxing": "Pd, Pd at 0.4 Å, PdSe at 0.9 Å, Pd₂Se₂ at 1.5 Å (the cut goes through a plane of Pd₂, and leaves it partly filled, with Pd)", "on_the_relaxed_bare_face": "each element's outermost atom lies at a depth of 0.0 Å for Se and 0.8 Å for Pd", "note": "The lattice lengths are the unstrained crystal's, and the bare levels the strained film's.", "bare_work_function_eV": 5.3}, "fit": "1 cell of Pd₇Se₄(110) on 8 of TiH₂(101), with [001] along [10-1], in 67.1 Å² and 140 atoms; the film is strained by +2.6% and −1.2% in the plane and −0.5% along its normal", "values": {"work_of_separation_J_per_m2": 1.98, "shortest_distance_across_A": 1.74, "contact_potential_eV": 1.16}, "standard_errors": {}, "definitions": {"work_of_separation_J_per_m2": "The energy to part the interface into two relaxed slabs, with the film still strained.", "shortest_distance_across_A": "The shortest distance between an atom of the substrate and one of the film.", "contact_potential_eV": "The film's work function less the substrate's, on the bare faces that join."}, "search": ["the learned potential PET-MAD, with D3's dispersion, relaxed 48 placings of 3 pairs of endings, and has a work of separation of 2.28 J/m² for this one, against its own bare slabs", "TiH₂ ends, before relaxing and in one cell of its face, in H, Ti at 0.6 Å, H at 1.3 Å, H at 2.5 Å", "Pd₇Se₄ ends, before relaxing and in one cell of its face, in Pd, Pd at 0.4 Å, PdSe at 0.9 Å, Pd₂Se₂ at 1.5 Å (the cut goes through a plane of Pd₂, and leaves it partly filled, with Pd)", "Pd₇Se₄ is chiral, and the search may have laid it in either hand"], "other_endings": ["with Pd₇Se₄ ending in Pd₂, Pd at 0.6 Å, Pd₂Se₃ at 1.3 Å, Se at 1.7 Å, the search's own cells rank 0.26 J/m² behind in the same DFT, and that pair was taken no further", "with Pd₇Se₄ ending in Pd, Pd at 0.5 Å, Pd₂Se₃ at 1.3 Å, Se at 1.6 Å (the cut goes through a plane of Pd₂, and leaves it partly filled, with Pd), the search's own cells rank 0.30 J/m² behind in the same DFT, and that pair was taken no further"], "bonding": "shortest distance across 1.74 Å (Pd–H, the film's atom first); contacts within 1.17 times their covalent radii and 0.7 Å of both atoms' shortest: Pd–H 3.0 per nm² at 1.74–1.75 Å, Se–Ti 7.5 per nm² at 2.53–2.93 Å, Pd–Ti 13.4 per nm² at 2.77–3.14 Å", "structure": {"cell_A": [[-4.486, 2.729, 0.0], [-6.639, -10.915, 0.0], [0.0, 0.0, 33.6]], "symbols": "H Ti H H Ti H H Ti H H Ti H H Ti H H Ti H H Ti H H Ti H H Ti H H Ti H H Ti H H Ti H H Ti H H Ti H H Ti H H Ti H H Ti H H Ti H H Ti H H Ti H H Ti H H Ti H H Ti H H Ti H H Ti H H Ti H H Ti H H Ti H H Ti H H Ti H H Ti H H Ti H Pd Pd Se Pd Pd Se Se Se Pd Pd Pd Pd Pd Se Pd Se Se Pd Se Pd Pd Pd Pd Pd Se Pd Pd Se Se Se Pd Pd Pd Pd Pd Se Pd Se Se Pd Se Pd Pd Pd", "substrate_atoms": 96, "positions_from_the_learned_potential_A": [[-7.54, -6.64, 6.58], [-9.05, -5.73, 7.37], [-6.1, -7.52, 7.96], [-9.11, -5.68, 9.21], [-6.16, -7.47, 9.86], [-7.69, -6.54, 10.48], [-6.22, -7.42, 11.74], [-7.73, -6.44, 12.33], [-9.28, -5.53, 12.88], [-7.75, -6.35, 14.19], [-7.82, -8.16, 14.64], [-6.35, -7.39, 15.5], [-4.47, -6.64, 6.58], [-5.98, -5.73, 7.37], [-7.51, -4.79, 7.96], [-6.04, -5.68, 9.21], [-7.57, -4.75, 9.86], [-4.62, -6.54, 10.48], [-7.65, -4.64, 11.75], [-4.72, -6.43, 12.36], [-6.23, -5.51, 13.1], [-4.8, -6.34, 14.26], [-9.34, -5.41, 14.72], [-7.82, -4.61, 15.23], [-5.88, -3.91, 6.58], [-7.39, -3.0, 7.37], [-4.44, -4.79, 7.96], [-7.45, -2.95, 9.21], [-4.5, -4.75, 9.86], [-6.03, -3.81, 10.48], [-4.58, -4.65, 11.76], [-6.11, -3.75, 12.39], [-7.62, -2.83, 13.05], [-6.12, -3.8, 14.3], [-6.27, -5.54, 15.19], [-4.64, -4.69, 15.68], [-2.81, -3.91, 6.58], [-4.32, -3.0, 7.37], [-5.85, -2.06, 7.96], [-4.38, -2.95, 9.21], [-5.91, -2.02, 9.86], [-2.96, -3.81, 10.48], [-5.98, -1.96, 11.76], [-3.02, -3.76, 12.38], [-4.55, -2.83, 13.09], [-3.07, -3.81, 14.28], [-7.67, -2.82, 14.96], [-6.06, -1.93, 15.04], [-4.22, -1.19, 6.58], [-5.73, -0.27, 7.37], [-2.78, -2.06, 7.96], [-5.79, -0.22, 9.21], [-2.84, -2.02, 9.86], [-4.37, -1.09, 10.48], [-2.89, -1.97, 11.77], [-4.44, -1.05, 12.38], [-5.95, -0.13, 13.1], [-4.44, -1.01, 14.26], [-4.56, -2.92, 15.05], [-2.97, -2.01, 14.72], [-1.15, -1.19, 6.58], [-2.66, -0.27, 7.37], [-4.19, 0.66, 7.96], [-2.72, -0.22, 9.21], [-4.25, 0.71, 9.86], [-1.3, -1.09, 10.48], [-4.31, 0.74, 11.76], [-1.32, -1.05, 12.4], [-2.86, -0.14, 13.01], [-1.22, -1.05, 14.32], [-5.9, -0.13, 15.06], [-4.29, 0.75, 15.5], [-2.56, 1.54, 6.58], [-4.07, 2.46, 7.37], [-1.12, 0.66, 7.96], [-4.13, 2.5, 9.21], [-1.18, 0.71, 9.86], [-2.71, 1.64, 10.48], [-1.25, 0.74, 11.75], [-2.79, 1.69, 12.36], [-10.91, -8.3, 13.09], [-9.42, -9.21, 14.24], [-2.81, -0.2, 14.91], [-7.88, -10.04, 15.17], [-6.13, -9.37, 6.58], [-7.63, -8.45, 7.37], [-9.17, -7.52, 7.96], [-7.7, -8.41, 9.21], [-9.23, -7.47, 9.86], [-6.28, -9.27, 10.48], [-9.27, -7.43, 11.74], [-6.32, -9.27, 12.33], [-7.85, -8.29, 12.81], [-6.33, -9.22, 14.21], [-10.82, -8.33, 15.2], [-9.33, -7.21, 15.33], [-8.41, -7.74, 27.02], [-8.63, -5.19, 25.94], [-2.18, -2.34, 26.62], [-0.85, -0.32, 26.2], [-5.89, -4.58, 26.06], [-3.13, 1.26, 26.19], [-7.89, -2.92, 26.37], [-6.27, -9.03, 26.51], [-5.94, -1.66, 25.49], [-3.34, -0.98, 24.98], [-6.78, -7.07, 24.92], [-9.68, -7.75, 24.54], [-4.36, -5.84, 23.99], [-5.03, -3.46, 23.99], [-2.72, -3.2, 23.38], [-8.14, -5.51, 23.49], [-4.85, 0.07, 23.38], [-1.05, -0.34, 23.37], [-8.4, -9.0, 22.84], [-5.97, -8.5, 22.78], [-6.68, -3.06, 22.27], [-6.29, -5.8, 21.93], [-3.28, -0.97, 21.86], [-3.74, 1.79, 21.4], [-4.15, -5.8, 20.76], [-2.87, -3.58, 20.49], [-7.67, -8.02, 20.59], [-5.05, -2.28, 20.51], [-9.8, -6.72, 20.63], [-1.44, -1.32, 20.31], [-7.93, -5.16, 19.73], [-5.24, -4.42, 19.07], [-2.42, 0.63, 19.28], [-5.09, -0.4, 18.87], [-6.26, -9.16, 18.39], [-6.65, -6.77, 18.38], [-4.45, -6.58, 17.33], [-3.74, 2.18, 17.83], [-6.47, -3.42, 17.16], [-2.94, -3.8, 17.22], [-3.92, -1.47, 17.03], [-1.52, -1.18, 17.21], [-8.47, -6.63, 16.83], [-8.31, -9.41, 16.76]], "relaxed_positions_A": [[-7.54, -6.64, 6.58], [-9.05, -5.73, 7.37], [-6.1, -7.52, 7.96], [-9.11, -5.68, 9.21], [-6.16, -7.47, 9.86], [-7.69, -6.54, 10.48], [-6.21, -7.41, 11.74], [-7.74, -6.45, 12.35], [-9.27, -5.52, 12.94], [-7.81, -6.33, 14.22], [-7.88, -8.14, 14.71], [-6.41, -7.33, 15.58], [-4.47, -6.64, 6.58], [-5.98, -5.73, 7.37], [-7.51, -4.79, 7.96], [-6.04, -5.68, 9.21], [-7.57, -4.75, 9.86], [-4.62, -6.54, 10.48], [-7.64, -4.64, 11.76], [-4.69, -6.42, 12.38], [-6.21, -5.51, 13.08], [-4.72, -6.31, 14.29], [-9.38, -5.34, 14.79], [-7.84, -4.64, 15.47], [-5.88, -3.91, 6.58], [-7.39, -3.0, 7.37], [-4.44, -4.79, 7.96], [-7.45, -2.95, 9.21], [-4.5, -4.75, 9.86], [-6.03, -3.81, 10.48], [-4.56, -4.65, 11.77], [-6.1, -3.73, 12.43], [-7.6, -2.83, 13.11], [-6.12, -3.74, 14.36], [-6.27, -5.52, 15.04], [-4.72, -4.65, 15.72], [-2.81, -3.91, 6.58], [-4.32, -3.0, 7.37], [-5.85, -2.06, 7.96], [-4.38, -2.95, 9.21], [-5.91, -2.02, 9.86], [-2.96, -3.81, 10.48], [-5.96, -1.96, 11.78], [-2.99, -3.77, 12.43], [-4.51, -2.85, 13.08], [-3.0, -3.82, 14.36], [-7.65, -2.82, 15.15], [-6.04, -1.97, 15.37], [-4.22, -1.19, 6.58], [-5.73, -0.27, 7.37], [-2.78, -2.06, 7.96], [-5.79, -0.22, 9.21], [-2.84, -2.02, 9.86], [-4.37, -1.09, 10.48], [-2.88, -1.98, 11.78], [-4.43, -1.06, 12.42], [-5.93, -0.14, 13.14], [-4.43, -1.06, 14.3], [-4.5, -2.9, 15.01], [-2.9, -2.01, 14.97], [-1.15, -1.19, 6.58], [-2.66, -0.27, 7.37], [-4.19, 0.66, 7.96], [-2.72, -0.22, 9.21], [-4.25, 0.71, 9.86], [-1.3, -1.09, 10.48], [-4.3, 0.72, 11.77], [-1.31, -1.07, 12.43], [-2.84, -0.15, 13.04], [-1.24, -1.07, 14.36], [-5.86, -0.18, 15.18], [-4.28, 0.77, 15.53], [-2.56, 1.54, 6.58], [-4.07, 2.46, 7.37], [-1.12, 0.66, 7.96], [-4.13, 2.5, 9.21], [-1.18, 0.71, 9.86], [-2.71, 1.64, 10.48], [-1.24, 0.73, 11.77], [-2.79, 1.68, 12.38], [-10.91, -8.31, 13.09], [-9.42, -9.22, 14.26], [-2.81, -0.2, 14.93], [-7.88, -10.04, 15.31], [-6.13, -9.37, 6.58], [-7.63, -8.45, 7.37], [-9.17, -7.52, 7.96], [-7.7, -8.41, 9.21], [-9.23, -7.47, 9.86], [-6.28, -9.27, 10.48], [-9.28, -7.43, 11.75], [-6.32, -9.24, 12.36], [-7.86, -8.29, 12.89], [-6.37, -9.19, 14.27], [-10.86, -8.34, 15.18], [-9.41, -7.19, 15.38], [-8.51, -7.67, 27.14], [-8.73, -5.12, 26.07], [-2.27, -2.27, 26.75], [-0.94, -0.25, 26.32], [-5.98, -4.51, 26.18], [-3.22, 1.33, 26.32], [-7.98, -2.85, 26.49], [-6.37, -8.96, 26.64], [-6.03, -1.59, 25.62], [-3.44, -0.91, 25.11], [-6.87, -7.0, 25.04], [-9.77, -7.68, 24.66], [-4.45, -5.77, 24.11], [-5.12, -3.39, 24.12], [-2.81, -3.13, 23.51], [-8.23, -5.44, 23.61], [-4.94, 0.14, 23.5], [-1.14, -0.27, 23.49], [-8.49, -8.93, 22.97], [-6.07, -8.43, 22.91], [-6.77, -2.99, 22.4], [-6.38, -5.73, 22.06], [-3.37, -0.9, 21.98], [-3.81, 1.86, 21.53], [-4.25, -5.7, 20.89], [-2.94, -3.5, 20.6], [-7.76, -7.92, 20.72], [-5.12, -2.2, 20.64], [-9.9, -6.64, 20.72], [-1.52, -1.24, 20.44], [-7.98, -5.03, 19.83], [-5.31, -4.32, 19.16], [-2.52, 0.69, 19.38], [-5.12, -0.29, 19.0], [-6.51, -9.16, 18.53], [-6.93, -6.77, 18.45], [-4.69, -6.55, 17.54], [-3.87, 2.21, 17.9], [-6.81, -3.27, 17.49], [-3.03, -3.67, 17.42], [-4.04, -1.42, 17.11], [-1.63, -1.14, 17.3], [-8.78, -6.63, 16.91], [-8.48, -9.38, 16.8]], "largest_force_eV_per_A": 0.027}, "notes_on_the_results": {"warnings": ["Alone, the slab of Pd₇Se₄ has rearranged, moving an atom of Pd by 1.7 Å. Its bare levels are that slab's, and the work is measured against it.", "The joined cell is the search's own, and wasn't started again from the lower bare film, so it may not be the lowest. A lower one would have a higher work, and could have another line-up and dipole.", "The comparison with measurements had each search's own bare slabs and joined cell, so it doesn't test a work that is found this way."]}, "run_times": ["structure search with the learned potential PET-MAD and D3 (140 atoms): 578 s on 16 vCPUs (AMD EPYC).", "r²SCAN+rVV10 relaxation of a slab in our DFT code, 7 runs (44 to 140 atoms): 54 to 1,305 s each on 16 vCPUs (AMD EPYC, Intel Xeon).", "r²SCAN+rVV10 single point of a slab in our DFT code, 7 runs (44 to 140 atoms): 51 to 384 s each on 16 vCPUs (AMD EPYC, Intel Xeon).", "r²SCAN+rVV10 relaxation of the film that starts from the table's slab in our DFT code (44 atoms): 170 s on 16 vCPUs (Intel Xeon).", "r²SCAN+rVV10 single point of the film that starts from the table's slab in our DFT code (44 atoms): 176 s on 16 vCPUs (Intel Xeon)."]}